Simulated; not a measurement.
{"material": "amorphous Ge₂₂Sb₂₂Te₃₂Se₂₄", "nominal_atomic_percent": {"Ge": 22.0, "Sb": 22.0, "Se": 24.0, "Te": 32.0}, "how_its_cells_were_made": "A learned potential (a NEP) cooled 6 melts of about 100 atoms (starting temperature 1200 K) at 0.7 to 2.1 K/ps, under 0.3 GPa, and another, PET-MAD, annealed them. VASP, in r²SCAN+rVV10 without spin, then relaxed each glass's atoms and volume at 0 K. The melts were cooled under a load, which was chosen to bring six trial glasses near their measured densities. So fast a quench leaves more disorder than a real glass has, and the composition may really crystallise or unmix.", "cell": "Number 4 of 6. One cell's values scatter about the glass's.", "atoms_in_the_cell": {"Ge": 22, "Sb": 22, "Se": 24, "Te": 32}, "structure": {"method": "A learned potential's quench, last relaxed in r²SCAN+rVV10 by our DFT code.", "cubic_cell_side_angstrom": 14.754, "positions_angstrom": {"Ge": [[14.17, 3.7, 12.19], [3.59, 8.87, 2.12], [0.47, 13.61, 4.2], [4.86, 12.0, 13.51], [14.59, 7.01, 7.61], [3.36, 13.67, 7.98], [5.95, 7.46, 10.42], [9.58, 0.76, 4.3], [11.96, 6.7, 2.45], [4.07, 12.5, 4.6], [5.57, 1.19, 0.02], [13.03, 13.25, 8.77], [10.06, 14.36, 2.07], [8.33, 0.76, 0.51], [10.89, 2.5, 8.0], [7.98, 4.43, 9.26], [12.16, 4.52, 9.01], [5.57, 13.03, 11.26], [12.18, 11.41, 2.73], [12.42, 6.5, 11.01], [0.99, 5.1, 13.54], [5.84, 8.21, 13.79]], "Sb": [[1.89, 0.5, 13.7], [4.25, 5.09, 0.77], [12.23, 13.86, 13.51], [2.69, 1.7, 11.17], [9.67, 12.64, 9.91], [0.01, 3.21, 6.07], [12.51, 3.22, 2.09], [9.13, 9.35, 12.92], [8.49, 4.55, 1.71], [7.13, 7.27, 6.99], [5.77, 1.5, 5.98], [2.37, 9.58, 6.18], [1.16, 10.33, 10.06], [14.7, 11.32, 7.65], [13.15, 9.93, 13.43], [2.45, 5.86, 4.06], [10.44, 9.57, 7.31], [1.02, 12.3, 0.56], [8.82, 8.57, 3.65], [8.46, 1.11, 10.49], [6.85, 13.5, 2.82], [1.58, 5.65, 9.3]], "Se": [[5.77, 11.27, 3.52], [8.54, 2.88, 7.51], [9.78, 7.56, 1.45], [9.12, 12.19, 2.56], [11.89, 4.26, 12.03], [8.27, 6.32, 4.85], [1.93, 7.07, 1.74], [4.79, 0.77, 8.31], [10.94, 4.66, 3.59], [0.43, 7.96, 5.49], [4.84, 13.5, 0.61], [12.04, 12.13, 10.82], [4.59, 11.96, 6.88], [4.56, 4.42, 3.25], [6.57, 10.45, 14.31], [12.85, 5.26, 0.59], [4.13, 7.89, 12.21], [6.48, 4.01, 14.69], [13.36, 12.11, 4.78], [8.58, 3.54, 11.39], [14.51, 12.63, 13.03], [2.01, 11.6, 3.84], [5.66, 7.44, 1.29], [10.99, 0.84, 9.79]], "Te": [[9.94, 2.82, 14.72], [0.27, 7.03, 11.78], [11.46, 8.91, 4.72], [7.75, 14.15, 5.77], [3.18, 4.31, 12.04], [8.64, 14.21, 12.83], [9.32, 6.61, 8.84], [14.58, 3.18, 9.55], [14.25, 9.95, 1.38], [13.34, 8.99, 8.92], [4.42, 8.04, 4.78], [10.86, 12.42, 7.23], [2.98, 8.5, 8.82], [7.7, 2.41, 3.46], [7.65, 6.8, 12.54], [5.46, 4.89, 9.29], [10.91, 11.38, 14.28], [5.32, 0.92, 12.03], [12.83, 5.4, 6.46], [11.7, 1.32, 5.73], [8.58, 10.02, 10.24], [2.58, 4.17, 6.82], [12.73, 14.04, 1.69], [0.5, 3.48, 3.33], [11.42, 7.63, 13.31], [2.92, 12.84, 10.42], [7.73, 10.02, 6.61], [3.97, 0.31, 4.12], [1.06, 14.24, 6.94], [3.11, 2.11, 0.84], [2.66, 10.52, 13.85], [14.08, 1.66, 13.89]]}}, "density": {"method": "The volume that VASP's r²SCAN+rVV10 gave after the learned potential's quench.", "known_error": "It was about 4% under the measured density in 32 chalcogenide glasses and films.", "g_per_cm3": 5.3}, "thermal_conductivity": {"method": "Calculated by the harmonic theory of Allen and Feldman, in r²SCAN+rVV10 without spin, by our plane-wave PAW DFT code. That relaxed the cell's atoms again at its volume, to 0.003 eV/Å, and found its force constants by perturbation theory, at 300 eV and Γ. They were interpolated to 4×4×4 wavevectors, with the long-ranged forces of the Born charges. A mode's diffusivity sums its couplings to the others by the heat flux, and we gave that sum's delta function a Gaussian's standard deviation of 0.32 meV, which is four spacings of the lower half of the modes. The modes have Bose–Einstein statistics, and the structure is frozen at every temperature. Anharmonicity, the long free paths of sound waves, any electrons' heat and a film's interfaces are left out.", "known_error": "It usually reads low, and it failed its check on changes. For about 35 chalcogenide glasses and films at room temperature, it gave a median of about 0.75 of the measured value, and 0.6 to 1.15 for eight in ten. Most bulk selenides read about 0.7, as did Ge₂Sb₂Te₅, the best-measured film, while one laboratory's films and two Te-rich glasses mostly read high. It followed the changes among bulk Ge–Ga–Se glasses, but among like tellurides it did worse than assuming none. Other temperatures are unchecked, and many such glasses soften or crystallise below 600 K.", "at_300_k_w_per_m_k": 0.143, "along_x_y_and_z_at_300_k_w_per_m_k": [0.143, 0.139, 0.148], "by_temperature_w_per_m_k": {"100 K": 0.132, "150 K": 0.139, "200 K": 0.141, "250 K": 0.143, "300 K": 0.143, "400 K": 0.144, "500 K": 0.144, "600 K": 0.144}}, "dielectric_response": {"method": "Perturbation theory in r²SCAN+rVV10 by our DFT code, on one shifted k-point, with the ions' part from the harmonic modes at Γ. One soft mode can dominate that part in a cell.", "known_error": "These weren't checked against measurements, and defect levels in a quenched cell's gap can inflate them. In 99 chalcogenide cells the electronic constant was a median 6% above that of a method in VASP, and the static one 9%. In this cell, the program warned that the k-points may be too few for this response.", "electronic_dielectric_constant": 14.6, "static_dielectric_constant": 29.5, "mean_born_charges_e": {"Ge": 2.1, "Sb": 3.18, "Se": -2.19, "Te": -1.99}}, "notes_on_the_results": {"remarks": ["1 of the 6 melts showed Bragg peaks at first, and ended amorphous only when cooled again, faster."]}, "run_times": ["r²SCAN+rVV10 relaxation, perturbation theory with a field and Allen–Feldman sums in our DFT code (100 atoms): 1,226 s on 16 vCPUs (AMD EPYC)."]}